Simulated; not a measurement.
{"step": "SiO* → O* + Si*", "face": "Mo(111)", "about": "Part of a network of reactions for the thermal atomic layer deposition of Mo on itself. The slab was cut from the crystal at rev-vdW-DF2's lattice (a = 3.149 Å), and is 9.7 Å thick, with its lowest 50% of atoms held. In rev-vdW-DF2 its surface energy is 8% above that of the lowest face that was tried, (110). In rev-vdW-DF2's tests of this slab with Cl, CO and an adatom, a finer k-mesh than the energies' moved an energy of adsorption by up to 0.03 eV (1.5%), a wider cell (where the site was the same) by 0.010 eV (0.6%), and more held layers by 0.06 eV (3.7%), where the percentages are of those energies' mean size.", "method": "Plane-wave PAW DFT in our DFT code. rev-vdW-DF2 made the structures and vibrations, from starts that learned potentials proposed, and r²SCAN+rVV10, optB88-vdW and RPBE are single points on those structures. optB88-vdW is close kin to rev-vdW-DF2, so their agreement shows little, and RPBE has no dispersion, so it binds large fragments too weakly. A star marks what is adsorbed. Each fragment is alone in its cell on a clean face, where a film that grows is crowded and rough. Energies are electronic, with no zero-point energy unless they say so. The slab is Mo84, with its lowest 42 atoms held, in a cell of 1.20 nm² by 25 Å, with a dipole correction. Its k-mesh is 2×2 shifted for structures and 3×3 shifted for energies, which are extrapolated from a Gaussian smearing of 0.2 eV. Each energy had a search for lower electronic states. rev-vdW-DF2's also tested for a magnet, and the other methods have spin only where it found one. Wavenumbers are with the slab held still, so by the reduced mass the stretch of a bond to one of its atoms is too low, by up to about half where that atom is much the lighter. Reactants and products are each at their lowest found, and apart, from runs that aren't among those timed here. Free molecules and solids were relaxed in rev-vdW-DF2 too, in cells and meshes of their own, and each method has one cutoff for them and the slab. Atoms count as bonded within 1.22 times the sum of their covalent radii plus 0.1 Å, and hollows of different stacking aren't told apart.", "search": "The learned potential PET-MAD began 18 scans and 40 guesses with the bonds half made, and refined the lowest, which it also tried at 24 other places. Another learned potential climbed from 32 copies of the lowest tops. DFT tried 3 of the lowest paths, and a lower one may exist. Moves between sites and conformers are taken to be faster than the step. One calculator jumped between all these structures, which is the likely cause of any warning on its trajectory's energy.", "known_errors": ["Against 15 barriers of small molecules on Ru, Rh, Ir and NiAl, derived from measurements (three are those of functionals that match molecular beams, one of them RPBE), the mean absolute error was 0.41 eV (46% of the mean size) in rev-vdW-DF2, 0.50 (55%) in r²SCAN+rVV10, 0.35 (39%) in optB88-vdW and 0.16 (18%) in RPBE. On average rev-vdW-DF2 put the 7 from the gas 0.56 eV (77%) too low, the 5 splittings on the surface 0.29 eV (31%) too low and the 3 recombinations 0.28 eV (22%) too high. In rev-vdW-DF2, 29 differences between them of over 0.2 eV (0.87 on average) were 58% off, and 86% had the right sign. So rev-vdW-DF2 missed our pass mark (0.2 eV and 25%, with differences under 50% off and 85% right in sign). RPBE met it. Trends between faces are barely tested. No measured case had a halogen, a precursor or a large ligand, or was on Mo or a silicide.", "No measured case had B, Si, P, a bare cluster or a C–C scission, and the error in an energy of formation grows with each atom.", "A random 162 steps were searched again on PET-MAD alone, about three times as hard and from another seed. In rev-vdW-DF2 its top was over 0.1 eV lower (about 14% of a typical barrier) in 24, and that much higher in 11. Only 10 of the lower ones were converged saddles that lead to the products, and those were at most 0.5 eV lower.", "As a test of the program alone, VASP made r²SCAN+rVV10 single points on the same structures for 1099 steps of smaller fragments without spin. Its barriers differed from our DFT code's by a mean 0.004 eV (0.6% of their mean size), and by at most 0.03."], "outcome": "The top is a saddle that was converged on DFT's forces, with a negative curvature along its mode. DFT relaxations from its two sides gave the structures before and after it. Those could stop at 0.05 eV/Å, so either may be a shelf and no true minimum.", "top_above_the_reactants_eV": {"rev-vdW-DF2": 0.45, "r²SCAN+rVV10": 0.51, "optB88-vdW": 0.46, "RPBE": 0.51, "range": "0.06 eV, 12% of their mean size (0.06 eV without RPBE)"}, "top_above_the_free_molecule_eV": {"rev-vdW-DF2": -3.67, "r²SCAN+rVV10": -4.2, "optB88-vdW": -3.5, "RPBE": -3.13, "range": "1.07 eV, 30% of their mean size (0.70 eV without RPBE)", "signs": "agree"}, "reaction_energy_eV": {"rev-vdW-DF2": -0.41, "r²SCAN+rVV10": -0.5, "optB88-vdW": -0.37, "RPBE": -0.2, "range": "0.30 eV, 81% of their mean size (0.13 eV without RPBE)", "signs": "agree"}, "rates": {"about": "By transition-state theory, at kT/h over the highest in free energy of the top and the two sides, with no tunnelling, diffusion or count of equivalent paths. Where two fragments meet, a constant is per site, and is to be multiplied by both coverages. The adsorbate's atoms vibrate harmonically on a rigid slab, with imaginary modes and those under 50 cm⁻¹ raised to that, which understates the entropy of what is loosely bound.", "°C": [200, 300, 400], "forward": {"rev-vdW-DF2_zero_point_change_to_the_top_eV": -0.03, "rev-vdW-DF2_prefactor_over_the_top_at_300_°C_per_s": "4.5e+12", "log10_rate_constant_per_s": {"rev-vdW-DF2": [8.1, 8.9, 9.5], "r²SCAN+rVV10": [7.5, 8.4, 9.1], "optB88-vdW": [8.0, 8.9, 9.4], "RPBE": [7.5, 8.4, 9.1], "range": [0.6, 0.5, 0.4], "range_without_RPBE": [0.6, 0.5, 0.4]}}, "backward": {"rev-vdW-DF2_zero_point_change_to_the_top_eV": -0.02, "rev-vdW-DF2_prefactor_over_the_top_at_300_°C_per_s": "7.1e+12", "log10_rate_constant_per_s": {"rev-vdW-DF2": [3.9, 5.5, 6.6], "r²SCAN+rVV10": [2.3, 4.2, 5.5], "optB88-vdW": [4.2, 5.7, 6.8], "RPBE": [5.4, 6.7, 7.7], "range": [3.1, 2.5, 2.2], "range_without_RPBE": [1.9, 1.5, 1.3]}}, "from_the_gas": {"about": "Of an ideal gas that is trapped at every collision, and then either leaves or takes this step, on 15 sites a nm².", "collisions_per_site_and_s_at_10_Pa": [12000.0, 11000.0, 10000.0], "log10_chance_per_collision": {"rev-vdW-DF2": [0.0, 0.0, 0.0], "r²SCAN+rVV10": [0.0, 0.0, 0.0], "optB88-vdW": [0.0, 0.0, 0.0], "RPBE": [0.0, 0.0, 0.0], "range": [0.0, 0.0, 0.0], "range_without_RPBE": [0.0, 0.0, 0.0]}}}, "in_rev-vdW-DF2": {"apart": {"SiO*": "O to 1 Mo; Si to 7 Mo", "O*": "O to 4 Mo", "Si*": "Si to 7 Mo"}, "along_the_path": {"before": {"eV_against_the_top_on_the_structures_mesh": -0.41, "parting_O1–Si2_Å": 1.74, "bonded": "O to 2 Mo; Si to 7 Mo"}, "top": {"eV_against_the_top_on_the_structures_mesh": 0.0, "parting_O1–Si2_Å": 2.46, "bonded": "O to 2 Mo; Si to 6 Mo"}, "after": {"eV_against_the_top_on_the_structures_mesh": -0.77, "parting_O1–Si2_Å": 3.66, "bonded": "O to 4 Mo; Si to 7 Mo"}}, "at_the_top": {"bonds_to_the_slab_Å": {"O1–Mo(s)": [1.96, 2.03], "Si2–Mo(s)": [2.5, 2.55, 2.67, 2.81, 2.94, 3.0]}, "bader_charge_e": -1.22, "bader_charges_e": {"O1": -1.04, "Si2": -0.18}, "work_function_eV": {"clean": 4.27, "with_it": 4.47}, "d_band_centre_of_the_bonded_atoms_when_clean_eV": -0.17, "largest_move_of_a_slab_atom_Å": 0.18, "wavenumbers_cm-1": "143i 159 197 270 284 530", "structure_Å": "O1 0.00 0.00 1.19; Si2 -2.18 -1.10 0.86; Mo(s) -0.18 0.92 -0.61; Mo(s) 0.63 -1.50 0.10; Mo(s) -1.89 -1.04 -1.62; Mo(s) -4.45 -0.57 -0.70; Mo(s) -1.05 -3.43 -0.65; Mo(s) -2.81 1.37 0.06; Mo(s) -3.64 -3.03 0.05"}}, "notes": ["No barrier was sought between the gas and its adsorbed state."], "run_times": ["a search for a fragment's poses with the learned potential PET-MAD (86 atoms): 213 s on 16 vCPUs (Intel Xeon).", "a search for a step's saddles with the learned potential PET-MAD (86 atoms): 388 s on 16 vCPUs (Intel Xeon).", "rev-vdW-DF2 search for a saddle and its ends in our DFT code, with the learned potential PET-MAD choosing the steps, 2 runs (86 atoms): 607 to 788 s each on 16 vCPUs (AMD EPYC).", "rev-vdW-DF2 relaxation of a slab in our DFT code (84 atoms): 71 s on 16 vCPUs (Intel Xeon).", "rev-vdW-DF2 single point on a slab in our DFT code, with a search for lower electronic states, 3 runs (84 to 86 atoms): 55 to 929 s each on 16 vCPUs (AMD EPYC, Intel Xeon).", "r²SCAN+rVV10 single point on a slab in our DFT code, with a search for lower electronic states, 2 runs (84 to 86 atoms): 183 to 423 s each on 16 vCPUs (AMD EPYC, Intel Xeon).", "optB88-vdW single point on a slab in our DFT code, with a search for lower electronic states, 2 runs (84 to 86 atoms): 81 to 137 s each on 16 vCPUs (Intel Xeon).", "RPBE single point on a slab in our DFT code, with a search for lower electronic states, 2 runs (84 to 86 atoms): 58 to 168 s each on 16 vCPUs (AMD EPYC, Intel Xeon).", "searches for saddles and their ends with a learned potential, and not DFT (86 atoms): 24 s on one shared H100.", "rev-vdW-DF2 force constants of an adsorbate by finite differences in our DFT code (86 atoms): 317 s on 16 vCPUs (Intel Xeon)."]}